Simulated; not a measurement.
{"material": "amorphous Mg₀.₈Hf₀.₂O₁.₂ on GaN", "family": "amorphous insulators on GaN and silicon carbide", "design": {"channel": "GaN", "host": "Mg", "guest": "Hf", "share": 0.2, "nitrogen": 0}, "what": "one cell of amorphous Mg₀.₈Hf₀.₂O₁.₂", "formula": "Hf11Mg44O66", "method": "Quenched from the melt with the learned potential PET-MAD, which also gave the vibrations, and relaxed with its cell in r²SCAN (our DFT code). The gap with vibrations is from one snapshot, so its difference from the gap at rest is noisy. A gap is at Γ. It passes over one filled level for every 20 anions, and up to as many empty ones that are spread over fewer than ten atoms. The optical permittivity is from r²SCAN in VASP.", "check_against_measurements": {"summary": "Barriers for holes were compared with 18 photoemission values from three groups, mostly of simple oxides on GaN. A change of insulator within one group's values was 0.63 eV off, against 1.03 eV for predicting no change, but among the metal oxides alone it was hardly better than predicting no change. Barriers for electrons failed the same check (1.6 eV off, no better than no change), and oxynitrides, the interface's own dipole and the other properties are unchecked.", "properties": {"barrier for holes": {"bar": "missed, with an error in a change of 0.63 eV, where 0.5 was allowed and predicting no change gives 1.03", "least_change_taken_as_resolved": "0.65 eV"}}, "failed": {"barrier for electrons": "an error in a change of 1.63 eV, against a bar of 0.50 and 1.60 for predicting no change"}}, "known_limit": "Against 12 measured cases on GaN and SiC, ten of this method's conduction edges were within about 0.8 eV, as often high as low. MgO's was about 3 eV too low, and that of an oxide of Al and Ti 1.5 eV too high. So a change in the barrier for electrons between insulators was no better than predicting none.", "caveats": ["By our own rule, a cell is partly crystallised if its cations' strongest Bragg peak is over half a perfect crystal's. Glassy ones have 0.15 to 0.4 of it, and some lie between.", "The hybrid's gaps of these glasses can miss those of real films by about 2 eV either way. Silica's is 9.9 eV against a measured 8.9 (Afanas'ev and Stesmans, 2000), and MgO's barriers on GaN are 2.3 eV for holes and 0.1 for electrons, against a measured 1.2 and 2.8 (Supardan and colleagues, 2019)."], "quench_ps": 14.7, "partly_crystallised": false, "density_g_cm3": 4.844, "optical_permittivity_zz": 3.225, "gap_ev": {"r2scan": 3.965, "hse06": 4.937, "dielectric_dependent_pbe0": 6.242, "dielectric_dependent_pbe0_with_vibrations": 6.098}, "cations": {"Hf": {"anions_around": 6.0, "median_bond_angstrom": 2.104}, "Mg": {"anions_around": 4.705, "median_bond_angstrom": 2.032}}, "largest_force_left_ev_angstrom": 0.028, "structure_from_learned_potential": {"lattice_angstrom": [[11.216, 0.0, 0.0], [0.0, 11.216, 0.0], [0.0, 0.0, 11.216]], "sites_fractional": [["O", 0.914, 0.1739, 0.1293], ["Mg", 0.8698, 0.3188, 0.2347], ["O", 0.1383, 0.0882, 0.0196], ["Mg", 0.4683, 0.6917, 0.4504], ["Mg", 0.1224, 0.4292, 0.9107], ["Mg", 0.9718, 0.5783, 0.1605], ["Hf", 0.972, 0.4903, 0.4375], ["O", 0.3029, 0.4567, 0.2657], ["O", 0.0775, 0.3476, 0.5346], ["O", 0.8316, 0.3185, 0.8368], ["Mg", 0.3552, 0.497, 0.0783], ["Mg", 0.6462, 0.0296, 0.6698], ["Mg", 0.8911, 0.893, 0.7753], ["Mg", 0.6006, 0.5643, 0.8808], ["O", 0.018, 0.4844, 0.7636], ["O", 0.6539, 0.13, 0.8122], ["Hf", 0.314, 0.6055, 0.7786], ["O", 0.1097, 0.6896, 0.2037], ["Hf", 0.8989, 0.7847, 0.5188], ["Mg", 0.0512, 0.092, 0.8708], ["O", 0.6713, 0.1507, 0.0602], ["Mg", 0.2149, 0.7269, 0.5387], ["Hf", 0.1922, 0.2127, 0.457], ["Mg", 0.6984, 0.9887, 0.9101], ["Mg", 0.7788, 0.0676, 0.1875], ["O", 0.1985, 0.1374, 0.6199], ["Mg", 0.5424, 0.6329, 0.1631], ["Mg", 0.3991, 0.9715, 0.5452], ["O", 0.4762, 0.8802, 0.1333], ["O", 0.921, 0.72, 0.6883], ["Mg", 0.2696, 0.2096, 0.0076], ["O", 0.0903, 0.9568, 0.7691], ["Mg", 0.2012, 0.7087, 0.0555], ["O", 0.8048, 0.4418, 0.36], ["O", 0.7773, 0.3789, 0.096], ["O", 0.916, 0.9551, 0.6053], ["O", 0.6, 0.6991, 0.0082], ["Mg", 0.8424, 0.455, 0.9497], ["O", 0.2297, 0.3737, 0.0404], ["O", 0.5158, 0.8404, 0.5308], ["O", 0.3673, 0.6735, 0.1172], ["O", 0.3539, 0.215, 0.8577], ["Mg", 0.2298, 0.2503, 0.7443], ["Mg", 0.1227, 0.8488, 0.2977], ["Mg", 0.2398, 0.8573, 0.7837], ["Mg", 0.9347, 0.9272, 0.0295], ["O", 0.5185, 0.4644, 0.1683], ["Mg", 0.3273, 0.0976, 0.264], ["O", 0.6828, 0.0431, 0.5034], ["O", 0.9451, 0.7868, 0.9259], ["O", 0.8331, 0.9001, 0.3857], ["O", 0.0196, 0.4319, 0.2668], ["Mg", 0.6135, 0.1455, 0.3635], ["O", 0.5972, 0.7296, 0.3016], ["Mg", 0.6418, 0.848, 0.1792], ["Mg", 0.2636, 0.9795, 0.0658], ["Mg", 0.5144, 0.4972, 0.6031], ["O", 0.8473, 0.22, 0.5875], ["O", 0.2693, 0.8447, 0.9632], ["O", 0.2517, 0.9403, 0.2344], ["O", 0.9975, 0.9271, 0.1929], ["O", 0.5404, 0.5281, 0.4274], ["O", 0.1333, 0.5722, 0.4701], ["Mg", 0.2308, 0.4632, 0.5685], ["Hf", 0.1065, 0.9794, 0.5921], ["O", 0.046, 0.0915, 0.4494], ["O", 0.0717, 0.2567, 0.8133], ["O", 0.992, 0.5246, 0.9952], ["O", 0.0773, 0.8342, 0.4717], ["O", 0.5245, 0.3479, 0.6907], ["O", 0.4135, 0.764, 0.7921], ["Mg", 0.2166, 0.6005, 0.3156], ["O", 0.6008, 0.603, 0.7082], ["O", 0.1864, 0.6054, 0.9172], ["O", 0.3498, 0.1071, 0.4337], ["Mg", 0.5311, 0.047, 0.1063], ["Hf", 0.9486, 0.3342, 0.6962], ["O", 0.421, 0.5352, 0.9075], ["O", 0.5779, 0.2904, 0.4581], ["Hf", 0.4532, 0.8036, 0.9697], ["O", 0.2669, 0.4248, 0.7455], ["O", 0.261, 0.8911, 0.6083], ["O", 0.5178, 0.9647, 0.9303], ["O", 0.6278, 0.0011, 0.2654], ["Mg", 0.0602, 0.0951, 0.1805], ["Mg", 0.6517, 0.881, 0.4249], ["Hf", 0.4608, 0.3904, 0.3416], ["O", 0.9172, 0.6572, 0.3876], ["Mg", 0.3684, 0.8098, 0.2425], ["Hf", 0.6138, 0.322, 0.0934], ["Mg", 0.4276, 0.3714, 0.8355], ["Mg", 0.8296, 0.1917, 0.971], ["O", 0.1651, 0.7035, 0.7225], ["O", 0.7828, 0.5922, 0.8677], ["O", 0.4745, 0.0759, 0.6571], ["Mg", 0.5776, 0.7766, 0.6854], ["Hf", 0.0194, 0.6481, 0.8329], ["O", 0.1789, 0.2032, 0.2721], ["O", 0.7047, 0.8841, 0.7606], ["Mg", 0.1683, 0.3632, 0.2029], ["O", 0.3739, 0.1118, 0.0993], ["O", 0.3323, 0.3405, 0.4836], ["Mg", 0.7843, 0.7207, 0.9951], ["Mg", 0.721, 0.6065, 0.3738], ["O", 0.7629, 0.9078, 0.0709], ["Hf", 0.8575, 0.0786, 0.4735], ["Mg", 0.7467, 0.3351, 0.4844], ["O", 0.7945, 0.1853, 0.3388], ["O", 0.7334, 0.7136, 0.526], ["Mg", 0.4788, 0.1004, 0.8268], ["Mg", 0.4606, 0.2287, 0.5726], ["O", 0.5879, 0.3766, 0.9272], ["O", 0.8211, 0.6721, 0.1609], ["Mg", 0.6632, 0.2953, 0.7863], ["Mg", 0.7762, 0.6063, 0.6839], ["Mg", 0.8913, 0.7995, 0.2505], ["O", 0.853, 0.4609, 0.5889], ["O", 0.8861, 0.0378, 0.8985], ["O", 0.5202, 0.2476, 0.2406], ["O", 0.3121, 0.7299, 0.3819], ["O", 0.3583, 0.5944, 0.5981]]}, "structure_after_r2scan": {"lattice_angstrom": [[11.037, -0.048, -0.075], [-0.048, 11.317, 0.039], [-0.075, 0.039, 11.223]], "sites_fractional": [["O", 0.9145, 0.1778, 0.1254], ["Mg", 0.8689, 0.3191, 0.2335], ["O", 0.1399, 0.0863, 0.0205], ["Mg", 0.4606, 0.6897, 0.4553], ["Mg", 0.1231, 0.4293, 0.9107], ["Mg", 0.9613, 0.5769, 0.1611], ["Hf", 0.9685, 0.489, 0.4388], ["O", 0.2991, 0.4628, 0.2645], ["O", 0.0761, 0.347, 0.5342], ["O", 0.8302, 0.3184, 0.8366], ["Mg", 0.3528, 0.5006, 0.0774], ["Mg", 0.6496, 0.0314, 0.6715], ["Mg", 0.8977, 0.8926, 0.7758], ["Mg", 0.601, 0.5621, 0.8809], ["O", 0.0158, 0.4832, 0.7657], ["O", 0.6596, 0.1292, 0.8176], ["Hf", 0.3125, 0.6051, 0.7777], ["O", 0.0993, 0.6946, 0.2056], ["Hf", 0.8942, 0.7859, 0.5212], ["Mg", 0.0536, 0.0901, 0.8704], ["O", 0.6691, 0.1562, 0.065], ["Mg", 0.2104, 0.7265, 0.5402], ["Hf", 0.193, 0.2129, 0.4537], ["Mg", 0.7, 0.9801, 0.9052], ["Mg", 0.7789, 0.0719, 0.1864], ["O", 0.2009, 0.1376, 0.6171], ["Mg", 0.5458, 0.6339, 0.1607], ["Mg", 0.4, 0.9735, 0.5459], ["O", 0.4907, 0.872, 0.1281], ["O", 0.9198, 0.7213, 0.6906], ["Mg", 0.271, 0.2081, 0.0064], ["O", 0.0915, 0.9571, 0.7676], ["Mg", 0.1965, 0.7117, 0.0571], ["O", 0.8008, 0.4411, 0.3595], ["O", 0.7724, 0.3863, 0.1007], ["O", 0.9148, 0.9557, 0.604], ["O", 0.6018, 0.6932, 0.0022], ["Mg", 0.8408, 0.4504, 0.9507], ["O", 0.2317, 0.3709, 0.0392], ["O", 0.5111, 0.8403, 0.5292], ["O", 0.3668, 0.675, 0.1171], ["O", 0.3527, 0.2144, 0.8556], ["Mg", 0.229, 0.2519, 0.7402], ["Mg", 0.1426, 0.8533, 0.3038], ["Mg", 0.2399, 0.8554, 0.7838], ["Mg", 0.9378, 0.9267, 0.0328], ["O", 0.5187, 0.466, 0.1702], ["Mg", 0.3438, 0.1091, 0.2606], ["O", 0.6801, 0.0427, 0.503], ["O", 0.949, 0.7858, 0.9305], ["O", 0.8292, 0.896, 0.3832], ["O", 0.0181, 0.4344, 0.268], ["Mg", 0.6104, 0.146, 0.3624], ["O", 0.5877, 0.7308, 0.3044], ["Mg", 0.6592, 0.8442, 0.186], ["Mg", 0.2674, 0.9791, 0.0682], ["Mg", 0.5112, 0.4939, 0.6035], ["O", 0.8471, 0.2177, 0.586], ["O", 0.2682, 0.8457, 0.9641], ["O", 0.272, 0.9446, 0.2381], ["O", 0.0071, 0.9298, 0.1964], ["O", 0.5396, 0.5288, 0.4303], ["O", 0.1305, 0.5735, 0.4705], ["Mg", 0.2284, 0.4628, 0.5666], ["Hf", 0.1075, 0.9806, 0.5907], ["O", 0.0462, 0.0908, 0.4447], ["O", 0.0712, 0.2536, 0.8106], ["O", 0.9914, 0.5217, 0.9997], ["O", 0.074, 0.8348, 0.4703], ["O", 0.5208, 0.3452, 0.6903], ["O", 0.4125, 0.7615, 0.7906], ["Mg", 0.21, 0.6029, 0.3151], ["O", 0.5977, 0.5998, 0.7095], ["O", 0.1869, 0.6051, 0.9199], ["O", 0.3544, 0.1129, 0.435], ["Mg", 0.5379, 0.037, 0.0991], ["Hf", 0.9477, 0.3333, 0.6963], ["O", 0.42, 0.5338, 0.9079], ["O", 0.5772, 0.2904, 0.4571], ["Hf", 0.4535, 0.8, 0.9685], ["O", 0.265, 0.4254, 0.7439], ["O", 0.2607, 0.8907, 0.6075], ["O", 0.5174, 0.9603, 0.9247], ["O", 0.6268, 0.0016, 0.2657], ["Mg", 0.062, 0.0985, 0.1797], ["Mg", 0.6463, 0.8838, 0.4241], ["Hf", 0.4585, 0.3932, 0.3413], ["O", 0.91, 0.6551, 0.3945], ["Mg", 0.387, 0.8109, 0.2471], ["Hf", 0.6091, 0.3225, 0.095], ["Mg", 0.4248, 0.3717, 0.8358], ["Mg", 0.8227, 0.1841, 0.9628], ["O", 0.1626, 0.7025, 0.7238], ["O", 0.789, 0.5915, 0.8677], ["O", 0.4771, 0.0765, 0.6586], ["Mg", 0.5796, 0.7741, 0.6817], ["Hf", 0.0145, 0.6452, 0.8361], ["O", 0.1837, 0.2062, 0.269], ["O", 0.7073, 0.8828, 0.7573], ["Mg", 0.1661, 0.3653, 0.2006], ["O", 0.3824, 0.1103, 0.0918], ["O", 0.3307, 0.3441, 0.4819], ["Mg", 0.7846, 0.7215, 0.9933], ["Mg", 0.714, 0.6066, 0.3829], ["O", 0.7612, 0.9157, 0.066], ["Hf", 0.8563, 0.0783, 0.4714], ["Mg", 0.7458, 0.3341, 0.4846], ["O", 0.7944, 0.1851, 0.3364], ["O", 0.7269, 0.7138, 0.5321], ["Mg", 0.4784, 0.0998, 0.8282], ["Mg", 0.4596, 0.2261, 0.57], ["O", 0.5873, 0.3745, 0.9273], ["O", 0.8164, 0.6857, 0.1636], ["Mg", 0.66, 0.2936, 0.7865], ["Mg", 0.7751, 0.6042, 0.6838], ["Mg", 0.9144, 0.7928, 0.2598], ["O", 0.8489, 0.4596, 0.5895], ["O", 0.8884, 0.0337, 0.8971], ["O", 0.5089, 0.2487, 0.243], ["O", 0.3044, 0.735, 0.3793], ["O", 0.3558, 0.5959, 0.5957]]}, "run_times": ["r²SCAN and HSE06 on the channel's crystal in our DFT code (4 atoms): 11 s on 16 vCPUs (Intel Xeon).", "melt, quench and vibrations of the glass with PET-MAD, 6 runs (121 atoms): 2,111 to 2,794 s each on 4 vCPUs (AMD EPYC).", "r²SCAN relaxation of the glass in our DFT code, 6 runs (121 atoms): 128 to 686 s each on 16 vCPUs (AMD EPYC, Intel Xeon).", "levels of the glass in our DFT code, once with HSE06 and twice with dielectric-dependent PBE0, 6 runs (121 atoms): 360 to 688 s each on 16 vCPUs (AMD EPYC, Intel Xeon).", "melt and quench of the insulator on the channel with PET-MAD, 10 runs (309 atoms): 792 to 7,498 s each on 16 vCPUs (AMD EPYC, Intel Xeon).", "r²SCAN relaxation of the stack in our DFT code, 10 runs (399 atoms): 351 to 1,493 s each on 16 vCPUs (AMD EPYC, Intel Xeon)."]}